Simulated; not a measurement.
{"formula": "YPt5", "space_group": "Cmmm", "property": "orbital make-up of the electronic states", "method": {"name": "r²SCAN, with Löwdin's projections of the states", "program": "our DFT code", "known_error": "In our tests on 61 crystals, our DFT code and VASP agreed within 0.05 eV on a centre and 1 point on a share nine times in ten, but another choice of orbitals often changes a share by 10 to 60% of itself, and typically moves a centre by 0.1 eV, or by 0.3 for an early metal's d and 0.7 for a metal's p."}, "notes": ["Our DFT code projects the states on free atoms' orbitals, made orthogonal by Löwdin's method, and our own script averages over energy, so counts and shares are approximate.", "A shell's centre is the mean energy of the middle 80% of its filled states, over all its element's atoms, and its marks are the means around their 10% and 90% points. Its count includes its share of the bonds, so a formally empty shell has one too.", "Energies are from the Fermi level, and states are counted down to −12 eV, or −17 for Y 4d. A shell may have gaps between its marks, so its centre is a mean and needn't be a level. Weight in a distant band can pull a mark far out, and the centre too.", "Densities of states are of both spins, and are converged to about 5%, except beside narrow peaks and in dips. Those at the Fermi level are averaged over about 0.1 eV, so beside a steep edge they take in its tail.", "The rest of the states lies in shells that aren't named, such as most elements' outer s, or in no orbital, as between the atoms. Most metals' empty p shells aren't projected on, so their neighbours' counts and shares take in part of that weight.", "The d shell of Y is wide enough to take in part of the neighbours' states, so its weight in the filled states and at the Fermi level can be too high.", "These states are calculated without spin–orbit coupling, which would split Pt 5d."], "values": {"filled_shells": {"Y 4d": {"electrons_per_atom": 2.2, "centre_eV": -3.51, "lower_mark_eV": -5.9, "upper_mark_eV": -1.2}, "Pt 5d": {"electrons_per_atom": 9.0, "centre_eV": -3.12, "lower_mark_eV": -5.4, "upper_mark_eV": -0.9}}, "states_at_the_fermi_level_per_eV_per_atom": 0.96, "mean_states_per_eV_per_atom_in_ranges_from_the_fermi_level": {"−1.5 to 0 eV": 1.05, "−0.3 to 0 eV": 0.92, "0 to 0.3 eV": 0.63, "0 to 1.5 eV": 0.37}, "shares_at_the_fermi_level_percent": {"Pt 5d": 90, "Y 4d": 3, "the rest": 7}, "states_at_the_fermi_level_per_eV_per_atom_of_its_element": {"Y 4d": 0.15, "Pt 5d": 1.04}}, "structure": {"cell": {"a": 4.033, "b": 12.311, "c": 4.016}, "sites": [["Y", "2a", 0, 0, 0], ["Pt", "2c", 0.5, 0, 0.5], ["Pt", "4i", 0, 0.3345, 0], ["Pt", "4j", 0, 0.173, 0.5]], "relaxed_in": "r²SCAN", "starting_structure": "a calculated one from the Alexandria database"}, "ground_state": {"method": "r²SCAN", "program": "our DFT code", "energy_above_hull_meV_per_atom": 65, "magnetic_order": "none"}, "notes_on_the_results": {"notes": ["Within 1.5 eV of the Fermi level the density of states, per eV and atom and averaged over about 0.1 eV, is highest (1.38) at the lower end of that range. Within 1.5 eV of the Fermi level it is lowest (0.21) at +1.25 eV.", "The remaining notes are on the crystal's structure and ground state.", "The crystal lies 65 meV per atom above another structure of this formula, one built by analogy with a form of CePt₅, in space group P6/mmm."]}, "run_times": {"this_property": ["Our DFT code, r²SCAN single point with density of states (6 atoms, 9×9×9 k-mesh, 4,624-point k-mesh for the density of states): 41 s on 16 vCPUs (Intel Xeon)."]}}